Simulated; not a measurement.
{"formula": "CaCo4Si6", "space_group": "I-42m", "property": "electric field gradients and quadrupole couplings", "method": {"name": "r²SCAN", "program": "dft", "known_error": "In our tests on 74 crystals, 83 quadrupole couplings of various elements lay typically 10% from the measured ones, and within 25% four times in five, though small ones can be far off."}, "notes": ["The gradients are for atoms at rest. Vzz is the tensor's principal value of largest size. A coupling is the size of eQVzz/h, for the isotope's tabulated quadrupole moment Q (Stone, IAEA, INDC(NDS)-0833, 2021). A site's number counts its element's sites in the structure's order.", "The remaining notes are on the crystal's structure and ground state.", "r²SCAN puts the magnetic metals Cr, Fe and Co too low in energy beside many of their compounds, so one that has been made can seem unstable, most of all where that element is among its competing phases."], "caution": "Some of these results are doubtful; see the notes after them.", "values": {"sites": {"Ca": {"Vzz_1e21_V_per_m2": 4.46, "asymmetry": 0.0, "isotope": "43Ca", "quadrupole_coupling_size_MHz": 4.4, "highest_NQR_line_MHz": 0.942}, "Co": {"Vzz_1e21_V_per_m2": -4.05, "asymmetry": 0.7, "Vzz_axis": "at 37° to its shortest bond (to Si)", "isotope": "59Co", "quadrupole_coupling_size_MHz": 41.2, "highest_NQR_line_MHz": 8.36}, "Si1": {"Vzz_1e21_V_per_m2": 6.18, "asymmetry": 0.16}, "Si2": {"Vzz_1e21_V_per_m2": -7.09, "asymmetry": 0.18}}}, "structure": {"cell": {"a": 6.018, "c": 8.237}, "sites": [["Ca", "2a", 0, 0, 0], ["Co", "8i", 0.1705, 0.1705, 0.4122], ["Si", "4c", 0, 0.5, 0], ["Si", "8i", 0.1814, 0.1814, 0.6948]], "relaxed_in": "r²SCAN", "starting_structure": "a calculated one from the Open Quantum Materials Database"}, "ground_state": {"method": "r²SCAN", "program": "dft", "energy_above_hull_meV_per_atom": 92, "magnetic_order": "none"}, "notes_on_the_results": {"notes": ["By Löwdin's projections, Co's d orbitals hold 8.07 electrons, and dxy + dx²−y² − (dxz + dyz)/2 − dz² is −0.11, with z along the axis of Vzz. These counts move charge from anions to cations, so they compare only between sites with like neighbours, and to about 0.03 electron. A positive imbalance makes Vzz more positive, but uneven p orbitals, which aren't counted, often outweigh it.", "At Ca, Si1 and Si2, a coarser mesh of k-points may change the gradient by up to a quarter, or by 0.04 × 10²¹ V/m² where it is small."]}, "run_times": {"this_property": ["r²SCAN single point with electric field gradients (11 atoms, 11×11×11 k-mesh): 12 s on 16 vCPUs (AMD EPYC).", "r²SCAN single point with electric field gradients (11 atoms, 600 k-points): 14 s on 4 vCPUs (AMD EPYC).", "r²SCAN single point (11 atoms, 600 k-points): 22 s on 4 vCPUs (AMD EPYC).", "Together these used 5.6 vCPU-minutes."]}}